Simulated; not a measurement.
{"material": "amorphous SiO₂/largely crystalline HfO₂ with an oxide layer of W", "family": "dipole layers between amorphous silica and largely crystalline hafnia", "design": {"dopant": "W", "codopant": null, "share": 50}, "added_cations_1e14_per_cm2": {"W": 7.26}, "method": "Learned potentials made this structure. NEP89 quenched the two films, and PET-MAD relaxed them, and then, with every mass set to 25 u, melted the middle of the stack at 5000 K, held it at 3200 K for 4.5 ps, cooled it to 1400 K in 9 ps and then to 100 K, and relaxed it. r²SCAN at 500 eV (PAW, Γ point, dipole correction) then relaxed it for up to 12 steps, towards 0.12 eV/Å. Atoms tagged 0 stayed where the potentials put them, and those tagged 2 moved as one body. The undoped stacks' and crystalline oxides' values were calculated beforehand in the DFT code, with the same PAW files. A threshold shift is the vacuum step of a blank, which is the same stack with a layer of HfO₂, less this stack's.", "check_against_measurements": "This method missed its check: for six elements, differences between mean shifts were 0.32 V off, where 0.25 was allowed and predicting no change gives 0.44. That supports a large change's direction, and not its size. The other quantities are unchecked. No measured shift was compared for W.", "limits": "There is no silicon channel, gate metal or fixed charge, and the layer was put at the interface by hand. The potentials have no explicit long-range electrostatics. PET-MAD's energies favour large dipoles more than r²SCAN's do, so it probably exaggerates differences between layers. The slab's free faces can set its gap. The melt's height is fixed by an assumed volume for each oxide, which the added thickness mostly repeats.", "note": "This is one small glass. Its step scatters from glass to glass by 0.6 to 1.2 V, depending on the layer, so only the mean of many is a prediction. A state's shares are as the DFT code divides it among the atoms, and another division would give other shares.", "zero_of_the_shifts": "The blank only adds HfO₂ to HfO₂, which should shift nothing, yet its vacuum step lies 0.26 ± 0.05 V from that of the stack with no layer, for an unknown cause. So the zero of these shifts is unsure by about that much, and those from the blank were mostly more negative than the measured ones. This layer's mean shift is negative from the blank and positive from the stack with no layer, so the calculation doesn't show which way it moves a threshold.", "threshold_shift_of_all_cells_V": {"mean": -0.239, "standard_error": 0.08, "cells": 127, "mean_from_the_stack_with_no_layer": 0.022}, "r2SCAN": {"vacuum_step_hafnia_less_silica_eV": -0.491, "slab_gap_eV": 2.411, "highest_filled_state_shares": {"O": 0.95, "Si": 0.0, "Hf": 0.05, "W": 0.0}, "lowest_empty_state_shares": {"O": 0.4, "Si": 0.01, "Hf": 0.0, "W": 0.58}, "threshold_shift_V": -0.654, "largest_force_left_eV_per_angstrom": 0.542, "dopants": {"W": {"effective_coordination_number": 4.39, "oxygen_bond_angstrom": 1.829, "share_of_its_oxygens_on_Si": 0.26, "share_of_its_oxygens_on_Hf": 0.29}}, "Si_O_Si_bridges": 44, "oxygens_on_one_Si": 8, "O_O_bonds": 0}, "structure_from_the_learned_potentials": {"cell_angstrom": [10.5, 10.5, 31.0], "elements": "O O O O O O O O O Si O O Si Si O Si Si Si O O O O O O O Si O O O O O Si O O O O O O O O O O Si Si Si O Si O O O Si O O O Si Si O O Si Si Si O Si O Si Si O O Si O Si Si O Hf O O Hf Hf Hf O O Hf Hf O O O O Hf O O O O Hf Hf Hf Hf Hf O O O O Hf Hf O O O Hf O Hf O O O Hf Hf O O Hf O O Hf O Hf O O O Hf Hf O O O O O O Hf O O O O O O O O O O O W O O O O O O O O O O O W W W O O O O O O W O O O W W W O O O", "tags": "01101110110101000101001000100111001000011100110111111101000100000100111121112212122111121122111111222112222212221121222222121221111122122212111111111111111111111111111111111111", "positions_angstrom": [[2.528, 2.356, 7.951], [2.818, 8.221, 10.999], [9.68, 0.878, 10.336], [9.384, 2.866, 5.678], [2.762, 5.53, 10.583], [0.803, 4.965, 12.185], [10.272, 9.116, 13.204], [5.701, 1.542, 8.336], [3.109, 0.534, 11.097], [2.17, 6.997, 10.116], [9.777, 0.232, 5.948], [0.622, 6.953, 10.533], [1.121, 2.605, 8.725], [0.413, 10.486, 13.797], [4.651, 5.591, 5.408], [5.046, 5.304, 8.562], [5.757, 1.38, 6.723], [10.105, 9.92, 9.839], [10.267, 6.33, 7.764], [9.7, 0.942, 14.265], [6.161, 8.542, 8.066], [0.676, 4.146, 8.568], [1.285, 2.163, 16.346], [8.3, 8.687, 6.396], [2.06, 7.514, 8.549], [2.782, 2.344, 6.332], [4.465, 2.081, 13.769], [6.246, 7.569, 5.623], [6.214, 5.723, 7.531], [9.339, 8.882, 10.805], [1.233, 9.865, 9.756], [10.236, 5.864, 11.319], [2.756, 3.814, 5.644], [6.211, 10.37, 6.249], [7.653, 2.478, 9.937], [10.495, 1.789, 7.883], [9.468, 9.701, 8.402], [2.093, 6.323, 6.239], [4.251, 1.66, 6.11], [4.0, 9.433, 9.183], [1.287, 2.213, 10.268], [5.998, 8.619, 10.722], [6.706, 8.83, 6.569], [8.045, 3.649, 6.264], [2.783, 9.687, 10.248], [5.154, 7.687, 13.053], [3.29, 5.213, 6.227], [7.629, 8.599, 12.829], [1.256, 0.914, 12.757], [4.767, 6.736, 9.36], [2.083, 1.717, 11.589], [5.526, 4.028, 9.434], [7.8, 0.901, 12.158], [9.319, 6.728, 12.338], [1.117, 7.121, 7.278], [8.601, 1.786, 11.056], [1.428, 1.684, 5.683], [7.371, 4.934, 5.436], [9.78, 4.975, 8.53], [2.423, 4.76, 12.003], [6.162, 5.963, 5.925], [6.855, 2.518, 6.288], [9.676, 9.382, 6.831], [8.59, 4.231, 7.704], [10.389, 1.69, 6.252], [5.21, 8.324, 9.33], [3.717, 4.89, 7.757], [0.492, 8.458, 6.586], [6.116, 8.808, 12.316], [9.371, 5.158, 10.116], [6.046, 2.495, 9.637], [9.142, 8.35, 12.306], [3.486, 9.035, 25.592], [3.425, 4.106, 20.291], [9.231, 1.794, 16.945], [5.262, 7.296, 15.754], [1.737, 2.634, 25.162], [1.738, 7.883, 25.159], [0.029, 4.178, 20.288], [6.989, 6.594, 25.528], [10.463, 2.745, 21.789], [3.486, 5.219, 24.061], [5.237, 7.882, 25.16], [8.78, 8.302, 19.863], [1.727, 0.209, 19.991], [1.714, 2.97, 19.988], [6.86, 8.009, 21.376], [10.49, 10.469, 24.061], [1.699, 8.211, 19.846], [5.122, 8.054, 19.429], [10.485, 3.785, 25.585], [5.236, 9.349, 23.772], [1.722, 1.592, 21.476], [5.224, 1.552, 21.414], [5.211, 6.825, 21.45], [0.026, 9.375, 20.187], [6.833, 4.237, 20.134], [8.785, 0.339, 19.749], [10.488, 6.595, 25.528], [3.488, 1.345, 25.534], [1.738, 4.098, 23.77], [7.014, 9.482, 19.872], [3.38, 9.479, 20.174], [8.739, 9.353, 23.768], [1.739, 1.372, 23.58], [8.74, 6.624, 23.574], [8.737, 2.632, 25.154], [10.488, 9.036, 25.586], [8.762, 1.539, 21.515], [6.984, 3.783, 25.581], [5.234, 1.37, 23.574], [6.988, 1.343, 25.525], [8.686, 6.856, 21.384], [1.716, 6.836, 21.416], [5.237, 6.621, 23.576], [5.146, 5.404, 20.042], [5.235, 2.633, 25.155], [8.736, 4.102, 23.767], [8.743, 1.373, 23.572], [10.486, 5.218, 24.06], [1.74, 6.62, 23.576], [6.987, 10.467, 24.059], [10.474, 7.963, 21.67], [3.487, 3.786, 25.587], [7.164, 3.29, 18.22], [6.986, 5.218, 24.059], [3.487, 10.468, 24.065], [0.002, 5.474, 21.913], [6.527, 5.945, 17.93], [5.105, 2.934, 19.917], [3.421, 5.45, 21.916], [3.473, 2.694, 21.78], [1.74, 9.347, 23.768], [8.738, 7.885, 25.156], [7.08, 0.194, 21.793], [3.487, 6.594, 25.531], [10.487, 1.344, 25.531], [5.235, 4.1, 23.765], [3.534, 8.004, 21.57], [6.988, 9.034, 25.585], [5.159, 0.029, 20.052], [1.675, 5.474, 19.936], [8.688, 5.33, 20.045], [1.555, 7.353, 16.567], [9.364, 2.771, 12.15], [4.786, 6.288, 14.197], [6.969, 3.15, 12.972], [9.256, 3.466, 14.983], [0.182, 9.486, 17.882], [6.935, 5.503, 21.91], [7.026, 2.746, 21.521], [2.966, 9.562, 17.646], [7.064, 1.331, 14.502], [2.7, 3.154, 12.082], [3.722, 5.284, 15.568], [10.424, 0.164, 21.866], [6.885, 0.583, 18.214], [0.061, 3.341, 16.453], [1.503, 9.134, 16.795], [2.66, 5.562, 16.953], [6.909, 8.626, 17.771], [5.497, 10.217, 12.809], [10.368, 3.934, 18.103], [1.082, 4.87, 16.044], [5.404, 1.964, 11.058], [3.438, 0.179, 21.903], [5.654, 7.386, 17.669], [3.407, 5.528, 13.088], [8.963, 2.739, 19.829], [1.272, 9.967, 15.12], [5.81, 1.576, 12.867], [8.136, 1.803, 18.352], [8.459, 2.285, 13.788], [6.13, 5.308, 14.035], [3.07, 4.255, 18.022], [3.703, 6.819, 17.738]]}, "structure_after_r2SCAN": {"cell_angstrom": [10.5, 10.5, 31.0], "elements": "O O O O O O O O O Si O O Si Si O Si Si Si O O O O O O O Si O O O O O Si O O O O O O O O O O Si Si Si O Si O O O Si O O O Si Si O O Si Si Si O Si O Si Si O O Si O Si Si O Hf O O Hf Hf Hf O O Hf Hf O O O O Hf O O O O Hf Hf Hf Hf Hf O O O O Hf Hf O O O Hf O Hf O O O Hf Hf O O Hf O O Hf O Hf O O O Hf Hf O O O O O O Hf O O O O O O O O O O O W O O O O O O O O O O O W W W O O O O O O W O O O W W W O O O", "tags": "01101110110101000101001000100111001000011100110111111101000100000100111121112212122111121122111111222112222212221121222222121221111122122212111111111111111111111111111111111111", "positions_angstrom": [[2.528, 2.356, 7.951], [2.781, 8.18, 11.024], [9.621, 0.88, 10.353], [9.384, 2.866, 5.678], [2.662, 5.487, 10.491], [0.695, 4.945, 12.113], [10.067, 9.307, 13.225], [5.701, 1.542, 8.336], [2.969, 0.476, 11.23], [2.125, 6.986, 10.104], [9.777, 0.232, 5.948], [0.577, 6.993, 10.516], [1.121, 2.605, 8.725], [0.032, 10.757, 13.79], [4.651, 5.591, 5.408], [5.046, 5.304, 8.562], [5.757, 1.38, 6.723], [10.066, 9.921, 9.855], [10.267, 6.33, 7.764], [9.334, 1.252, 14.167], [6.161, 8.542, 8.066], [0.676, 4.146, 8.568], [0.234, 2.751, 16.725], [8.3, 8.687, 6.396], [2.06, 7.514, 8.549], [2.782, 2.344, 6.332], [4.121, 1.795, 13.614], [6.246, 7.569, 5.623], [6.214, 5.723, 7.531], [9.27, 8.893, 10.805], [1.192, 9.839, 9.786], [10.17, 5.919, 11.295], [2.756, 3.814, 5.644], [6.211, 10.37, 6.249], [7.584, 2.486, 9.826], [10.495, 1.789, 7.883], [9.468, 9.701, 8.402], [2.093, 6.323, 6.239], [4.251, 1.66, 6.11], [3.986, 9.44, 9.264], [1.244, 2.17, 10.248], [6.017, 8.511, 10.705], [6.706, 8.83, 6.569], [8.045, 3.649, 6.264], [2.735, 9.66, 10.308], [5.186, 7.466, 13.028], [3.29, 5.213, 6.227], [7.545, 8.593, 12.849], [1.024, 1.057, 12.782], [4.729, 6.734, 9.334], [1.969, 1.717, 11.624], [5.485, 4.038, 9.45], [7.597, 0.962, 12.038], [9.315, 6.793, 12.359], [1.117, 7.121, 7.278], [8.47, 1.782, 10.965], [1.428, 1.684, 5.683], [7.371, 4.934, 5.436], [9.78, 4.975, 8.53], [2.306, 4.739, 11.918], [6.162, 5.963, 5.925], [6.855, 2.518, 6.288], [9.676, 9.382, 6.831], [8.59, 4.231, 7.704], [10.389, 1.69, 6.252], [5.195, 8.312, 9.326], [3.717, 4.89, 7.757], [0.492, 8.458, 6.586], [6.038, 8.655, 12.306], [9.313, 5.213, 10.086], [5.97, 2.495, 9.631], [9.055, 8.407, 12.32], [2.106, 9.623, 25.398], [2.082, 4.723, 20.107], [8.015, 2.6, 16.709], [4.55, 7.633, 15.647], [0.357, 3.223, 24.968], [0.357, 8.472, 24.965], [-1.337, 4.808, 20.111], [5.608, 7.182, 25.334], [9.088, 3.358, 21.593], [2.106, 5.808, 23.867], [3.857, 8.471, 24.966], [7.418, 8.951, 19.748], [0.37, 0.823, 19.84], [0.36, 3.589, 19.79], [5.531, 8.615, 21.34], [9.11, 11.058, 23.867], [0.345, 8.829, 19.605], [3.953, 8.622, 19.338], [9.104, 4.373, 25.391], [3.856, 9.938, 23.578], [0.35, 2.229, 21.287], [3.859, 2.187, 21.229], [3.868, 7.393, 21.271], [-1.324, 9.987, 19.999], [5.511, 4.849, 19.921], [7.22, 1.028, 19.461], [9.108, 7.184, 25.334], [2.108, 1.933, 25.34], [0.357, 4.687, 23.576], [5.63, 10.045, 19.897], [2.044, 10.124, 20.013], [7.359, 9.942, 23.574], [0.359, 1.96, 23.386], [7.36, 7.213, 23.38], [7.357, 3.221, 24.96], [9.108, 9.625, 25.392], [7.375, 2.186, 21.296], [5.604, 4.372, 25.387], [3.854, 1.959, 23.38], [5.608, 1.932, 25.331], [7.361, 7.468, 21.245], [0.381, 7.451, 21.23], [3.857, 7.21, 23.382], [3.796, 6.016, 19.819], [3.855, 3.222, 24.961], [7.356, 4.69, 23.573], [7.362, 1.962, 23.378], [9.106, 5.807, 23.866], [0.359, 7.209, 23.382], [5.607, 11.055, 23.865], [9.163, 8.59, 21.477], [2.107, 4.374, 25.393], [5.839, 4.018, 17.992], [5.606, 5.807, 23.865], [2.107, 11.056, 23.871], [-1.346, 6.1, 21.737], [5.592, 6.673, 18.06], [3.762, 3.545, 19.73], [2.09, 6.061, 21.728], [2.11, 3.312, 21.59], [0.36, 9.936, 23.574], [7.358, 8.474, 24.962], [5.707, 0.792, 21.634], [2.107, 7.182, 25.337], [9.107, 1.932, 25.337], [3.854, 4.688, 23.571], [2.188, 8.602, 21.346], [5.607, 9.623, 25.391], [3.841, 0.67, 19.833], [0.342, 6.088, 19.781], [7.374, 5.964, 19.915], [0.342, 7.843, 16.668], [9.105, 2.904, 12.006], [4.349, 6.372, 14.282], [6.564, 3.246, 12.78], [8.675, 3.919, 14.624], [-1.028, 10.183, 17.684], [5.567, 6.095, 21.706], [5.65, 3.354, 21.345], [1.872, 10.141, 17.806], [6.74, 1.422, 14.312], [2.611, 3.154, 12.043], [2.71, 5.885, 15.353], [8.998, 0.778, 21.626], [5.512, 1.437, 17.536], [-0.97, 3.916, 16.438], [0.448, 9.637, 16.924], [1.586, 6.219, 16.697], [5.653, 9.397, 17.659], [5.336, 10.059, 12.7], [9.1, 4.736, 17.937], [0.088, 5.386, 15.845], [5.261, 1.888, 10.967], [2.096, 0.807, 21.712], [4.604, 7.991, 17.61], [3.259, 5.527, 12.967], [7.56, 3.408, 19.633], [0.714, 10.358, 15.242], [5.564, 1.417, 12.803], [6.771, 2.485, 18.031], [8.076, 2.569, 13.564], [5.502, 5.213, 14.705], [1.937, 5.004, 17.878], [2.699, 7.526, 17.379]]}, "run_times": ["melt and quench of 2 cells with the learned potential PET-MAD, 64 runs (176 atoms): 2,266 to 5,828 s each on 4 vCPUs (AMD EPYC, Intel Xeon).", "r²SCAN relaxation, 126 runs (176 atoms): 113 to 816 s each on 16 vCPUs (AMD EPYC, Intel Xeon).", "HSE06 single point, 4 runs (176 atoms): 574 to 992 s each on 16 vCPUs (AMD EPYC, Intel Xeon).", "r²SCAN relaxation (176 atoms): 554 s on 16 vCPUs (AMD EPYC)."]}